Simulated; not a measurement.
{"formula": "RbPaPuO6", "space_group": "Imma", "property": "orbital make-up of the electronic states", "method": {"name": "r²SCAN, with Löwdin's projections of the states", "program": "our DFT code", "known_error": "In our tests on 61 crystals, our DFT code and VASP agreed within 0.05 eV on a centre and 1 point on a share nine times in ten, but another choice of orbitals often changes a share by 10 to 60% of itself, and typically moves a centre by 0.1 eV, or by 0.3 for an early metal's d and 0.7 for a metal's p."}, "notes": ["Our DFT code projects the states on free atoms' orbitals, made orthogonal by Löwdin's method, and our own script averages over energy, so counts and shares are approximate.", "A shell's centre is the mean energy of the middle 80% of its filled states, over all its element's atoms, and its marks are the means around their 10% and 90% points. Its count includes its share of the bonds, so a formally empty shell has one too.", "What a shell has below the lowest energy that is counted, as in the 2s bands of N, O and F, is left out, so its count can be short.", "Energies are from the valence-band top, and states are counted down to −12 eV, or −17 for Rb 4p. A shell may have gaps between its marks, so its centre is a mean and needn't be a level. Weight in a distant band can pull a mark far out, and the centre too.", "In reality the 5f states of Pa and Pu are much changed by spin–orbit coupling and by correlation, which are left out, so their figures are only a rough guide.", "The shares of the highest filled and the lowest empty state are means over any states that are degenerate with them. Those within 0.3 eV can differ, since a flatter band nearby can outweigh that state.", "The rest of the states lies in shells that aren't named, such as most elements' outer s, or in no orbital, as between the atoms. Most metals' empty p shells aren't projected on, so their neighbours' counts and shares take in part of that weight.", "The d shells of Pa and Pu are wide enough to take in part of the neighbours' states, so their weight in the filled states can be too high.", "These states are calculated without spin–orbit coupling, which would split Rb 4p.", "The remaining notes are on the crystal's structure and ground state.", "Few compounds of Pa have been made, so a missing competing phase is likelier than usual.", "A partly filled 5f shell has several states in r²SCAN, and a calculation can end in one that is up to 0.1 eV per atom above the lowest, with another gap and another ranking of the magnetic orders.", "r²SCAN puts the filled 5f levels of plutonium too high and the empty ones too low, so the real gap may be much wider than r²SCAN's, as it was by 1.5 to 2 eV in our tests of three dioxides.", "The ground state's band edges weren't searched for again with spin–orbit coupling, so its gap with that may be too wide. The ground state's two gaps alone don't show whether spin–orbit coupling has inverted the bands.", "r²SCAN can choose the wrong magnetic order, or give one to a crystal that really has none."], "caution": "The crystal's structure or ground state is in some doubt; see the notes after the results.", "structure": {"cell": {"a": 7.924, "b": 7.95, "c": 11.062}, "sites": [["Rb", "4e", 0, 0.25, 0.5986], ["Pa", "4a", 0, 0, 0], ["Pu", "4c", 0.25, 0.25, 0.25], ["O", "4e", 0, 0.25, 0.3131], ["O", "4e", 0, 0.25, 0.9303], ["O", "16j", 0.2001, 0.0663, 0.127]], "relaxed_in": "r²SCAN", "starting_structure": "a calculated one from the Alexandria database"}, "values": {"filled_shells": {"Rb 4p": {"electrons_per_atom": 6.0, "centre_eV": -10.63, "lower_mark_eV": -10.7, "upper_mark_eV": -10.6}, "Pa 6d": {"electrons_per_atom": 1.5, "centre_eV": -3.86, "lower_mark_eV": -4.8, "upper_mark_eV": -2.4}, "Pa 5f": {"electrons_per_atom": 1.5, "centre_eV": -2.62, "lower_mark_eV": -3.8, "upper_mark_eV": -1.4}, "Pu 6d": {"electrons_per_atom": 1.5, "centre_eV": -3.99, "lower_mark_eV": -4.8, "upper_mark_eV": -2.8}, "Pu 5f": {"electrons_per_atom": 4.7, "centre_eV": -2.14, "lower_mark_eV": -3.7, "upper_mark_eV": -0.3}, "O 2p": {"electrons_per_atom": 4.5, "centre_eV": -2.91, "lower_mark_eV": -4.5, "upper_mark_eV": -1.4}}, "shares_within_0.3_eV_of_the_valence_band_top_percent": {"Pu 5f": 69, "O 2p": 25, "Pa 5f": 2, "Pa 6d": 1, "the rest": 3}, "shares_within_0.3_eV_of_the_conduction_band_bottom_percent": {"Pu 5f": 79, "O 2p": 14, "Pa 5f": 3, "Pa 6d": 1, "the rest": 2}, "shares_of_the_highest_filled_state_percent": {"Pu 5f": 66, "O 2p": 27, "Pa 5f": 2, "Pa 6d": 1, "the rest": 4}, "shares_of_the_lowest_empty_state_percent": {"Pu 5f": 87, "O 2p": 9, "Pa 6d": 1, "Pa 5f": 1, "the rest": 2}}, "ground_state": {"method": "r²SCAN", "program": "our DFT code", "energy_above_hull_meV_per_atom": 106, "magnetic_order": "antiferromagnetic"}, "notes_on_the_results": {"notes": ["The highest energy at which Rb 4p holds most of the states is −10.56 eV, and the next band begins 5.35 eV above that.", "The remaining notes are on the crystal's structure and ground state.", "The crystal's relaxation moved far from the starting structure.", "The ground state's moments on plutonium are the spins alone, without the orbital moments that spin–orbit coupling brings. The real moments on plutonium, and their order, may be quite different, or they may vanish."]}, "run_times": {"this_property": ["Our DFT code, r²SCAN single point with density of states (36 atoms, 75 k-points, 320-point k-mesh for the density of states, spin-polarised): 9.1 min on 16 vCPUs (Intel Xeon)."]}}